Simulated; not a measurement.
{"formula": "La5P4Se", "space_group": "Immm", "property": "surface energy and work function", "of": {"face": "(0 1 0)", "termination": "La5P4Se, with La5P4Se at 3.03 Å beneath it as cut"}, "method": {"name": "r²SCAN+rVV10 on a slab", "program": "dft", "known_error": "In our r²SCAN tests, work functions were 0.2 eV too low on average and up to 0.7 (37 faces of 16 crystals), and five elements' mean surface energies within 21% of measurement; compounds' are untested."}, "notes": ["The surface stress is rough: in our test on one face of a metal, it went from 0.8 to 1.9 N/m with the mesh and the thickness.", "The cut breaks 8.7 La–P (3.02 to 3.03 Å) and 2.2 La–Se (3.02 Å) bonds per nm², for the two new faces together.", "The slab is bare and stoichiometric. A learned potential (PET-OMat) chose its cut and starting positions, from which r²SCAN+rVV10 relaxed it. A reconstruction may have been missed, and no other thickness was tried."], "values": {"surface_energy_J_per_m2": 0.8, "work_function_eV": 3.03, "tensile_surface_stress_averaged_over_directions_N_per_m": 1.1, "outer_atoms_move_out_from_slab_middle_A": {"La": -0.1, "P": -0.04, "Se": 0.15}}, "structure": {"cell": {"a": 4.275, "b": 6.05, "c": 21.429}, "sites": [["La", "2a", 0, 0, 0], ["La", "4i", 0, 0, 0.1996], ["La", "4i", 0, 0, 0.3942], ["P", "4j", 0.5, 0, 0.0988], ["P", "4j", 0.5, 0, 0.2998], ["Se", "2d", 0.5, 0, 0.5]], "relaxed_in": "r²SCAN+rVV10", "starting_structure": "a calculated one from the Alexandria database", "slab": {"atoms": 40, "thickness_A": 12.1, "surface_cell": {"a": 4.28, "b": 21.43, "gamma": 90.0}}}, "ground_state": {"method": "r²SCAN+rVV10", "program": "dft", "energy_above_hull_meV_per_atom": 3, "magnetic_order": "none"}, "run_times": {"this_property": ["The learned potential PET-OMat, first guess at the structure, which DFT may not use (10 atoms): 10 s on 4 vCPUs (AMD EPYC).", "The learned potential PET-OMat, screening and relaxations of candidate slabs, 3 runs (at most 112 atoms): from 29 s (1 face) to 3.2 min (14 faces) on 16 vCPUs (AMD EPYC), summing to 4.4 min.", "r²SCAN+rVV10 relaxation in a fixed cell, 4 runs (cell with vacuum): from 24 s (20 atoms, 30 k-points, 4 steps) to 4.1 min (60 atoms, 20 k-points, 5 steps) on 16 vCPUs, summing to 8.3 min.", "r²SCAN+rVV10 single point, 8 runs: from 47 s (10 atoms, 858 k-points) to 2.7 min (60 atoms, 35 k-points, cell with vacuum) on 16 vCPUs, summing to 12 min.", "Together these used 6.6 vCPU-hours.", "These runs were for 4 cuts of its faces together."]}}